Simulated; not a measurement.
{"formula": "W6Mo5Fe", "space_group": "P-1", "property": "electric field gradients and quadrupole couplings", "method": {"name": "r²SCAN", "program": "dft", "known_error": "In our tests on 74 crystals, none a known magnet or with a U, 83 quadrupole couplings lay typically 10% from the measured ones, but small ones can be far off, and in four salts with nearly degenerate d orbitals Fe's Mössbauer splittings were mostly 1.6 to 3 times too large."}, "notes": ["The gradients are for atoms at rest. Vzz is the tensor's principal value of largest size. A coupling is the size of eQVzz/h, for the isotope's tabulated quadrupole moment Q (Stone, IAEA, INDC(NDS)-0833, 2021). A site's number counts its element's sites in the structure's order.", "Spin–orbit coupling is left out, which can move the gradients at and beside W. In our tests it moved some heavy elements' by next to nothing, and Bi's in Bi₂Se₃ by over half.", "We haven't compared a gradient at W1, W2 and W3 with measurement, so the known error doesn't cover it.", "The gradients are those of the magnetic state, whose order, uneven filling of the orbitals or slight distortion can give a site a gradient or an asymmetry that the structure's symmetry forbids. Where it makes a site's atoms differ, the largest is given. An NQR line leaves out the hyperfine field of that order, which would split it.", "The remaining notes are on the crystal's structure and ground state.", "r²SCAN puts the magnetic metals Cr, Fe and Co too low in energy beside many of their compounds, so one that has been made can seem unstable, most of all where that element is among its competing phases.", "r²SCAN can give a metal moments that are too large, or that the real one lacks, and can choose the wrong order."], "caution": "Some of these results are doubtful; see the notes after them.", "values": {"sites": {"W1": {"Vzz_1e21_V_per_m2": 5.31, "asymmetry": 0.35}, "W2": {"Vzz_1e21_V_per_m2": 5.58, "asymmetry": 0.48}, "W3": {"Vzz_1e21_V_per_m2": 6.33, "asymmetry": 0.28}, "Mo1": {"Vzz_1e21_V_per_m2": 3.46, "asymmetry": 0.9, "Vzz_axis": "at 77° to its shortest bond (to W)", "isotope": "95Mo", "quadrupole_coupling_size_MHz": 1.84, "highest_NQR_line_MHz": 0.494}, "Mo2": {"Vzz_1e21_V_per_m2": -1.86, "asymmetry": 0.69, "Vzz_axis": "at 34° to its shortest bond (to W)", "isotope": "95Mo", "quadrupole_coupling_size_MHz": 0.991, "highest_NQR_line_MHz": 0.276}, "Mo3": {"Vzz_1e21_V_per_m2": 2.58, "asymmetry": 0.99, "isotope": "95Mo", "quadrupole_coupling_size_MHz": 1.37, "highest_NQR_line_MHz": 0.363}, "Fe": {"Vzz_1e21_V_per_m2": -0.69, "asymmetry": 0.75}}}, "structure": {"cell": {"a": 5.214, "b": 5.449, "c": 6.848, "alpha": 82.47, "beta": 78.04, "gamma": 79.9}, "sites": [["W", "2i", 0.1643, 0.0866, 0.3305], ["W", "2i", 0.166, 0.5832, 0.3321], ["W", "2i", 0.4975, 0.7479, 0.9997], ["Mo", "1a", 0, 0, 0], ["Mo", "2i", 0.3309, 0.169, 0.6691], ["Mo", "2i", 0.333, 0.6671, 0.6672], ["Fe", "1c", 0, 0.5, 0]], "relaxed_in": "r²SCAN", "starting_structure": "a calculated one from the Alexandria database"}, "ground_state": {"method": "r²SCAN", "program": "dft", "energy_above_hull_meV_per_atom": 64, "magnetic_order": "antiferromagnetic"}, "notes_on_the_results": {"notes": ["At Mo2, a coarser mesh of k-points changes the gradient by 7%.", "At Mo3, a coarser mesh of k-points changes the gradient by 6%.", "By Löwdin's projections, Mo1's d orbitals hold 5.34 electrons, and dxy + dx²−y² − (dxz + dyz)/2 − dz² is +0.05, with z along the axis of Vzz; Mo2's d orbitals hold 5.27 electrons, and dxy + dx²−y² − (dxz + dyz)/2 − dz² is −0.03, with z along the axis of Vzz; Mo3's d orbitals hold 5.30 electrons, and dxy + dx²−y² − (dxz + dyz)/2 − dz² is +0.05, with z along the axis of Vzz. These counts move charge from anions to cations, so they compare only between sites with like neighbours, and to about 0.03 electron. A positive imbalance makes Vzz more positive, but uneven p orbitals, which aren't counted, often outweigh it.", "At W1, W2, W3 and Fe, a coarser mesh of k-points may change the gradient by up to a quarter, or by 0.04 × 10²¹ V/m² where it is small.", "Where the asymmetry is near 1, Vzz's sign and axis say little."]}, "run_times": {"this_property": ["r²SCAN single point with electric field gradients, 2 runs (24 atoms, spin-polarised): 4.3 min (270 k-points) and 13 min (504 k-points) on 16 vCPUs.", "r²SCAN single point (24 atoms, 270 k-points, spin-polarised): 4.1 min on 16 vCPUs (Intel Xeon).", "Together these used 5.7 vCPU-hours."]}}